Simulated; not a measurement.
{"formula": "Mn(SeO3)2", "space_group": "P2_1/c", "property": "orbital make-up of the electronic states", "method": {"name": "r²SCAN+U (U = 1.7 eV on Mn), with Löwdin's projections of the states", "program": "our DFT code", "known_error": "In our tests on eleven compounds of Cr to Ni, VASP's U, which acts on other orbitals than our DFT code's, gave the d states 1 to 9 points more of the valence edge, in one made the lowest empty state another band's, and moved the d states' centre up by up to 0.4 eV and the anion's p down by up to 0.6 in the five where those were compared, while another choice of orbitals often changes a share by 10 to 60% of itself."}, "notes": ["Our DFT code projects the states on free atoms' orbitals, made orthogonal by Löwdin's method, and our own script averages over energy, so counts and shares are approximate.", "A shell's centre is the mean energy of the middle 80% of its filled states, over all its element's atoms, and its marks are the means around their 10% and 90% points. Its count includes its share of the bonds, so a formally empty shell has one too.", "What a shell has below the lowest energy that is counted, as in the 2s bands of N, O and F, is left out, so its count can be short.", "Energies are from the valence-band top, and states are counted down to −12 eV. A shell may have gaps between its marks, so its centre is a mean and needn't be a level. Weight in a distant band can pull a mark far out, and the centre too.", "The U lowers the filled states of the shell that it acts on and raises the empty ones, so these figures depend on its size.", "The shares of the highest filled and the lowest empty state are means over any states that are degenerate with them. Those within 0.3 eV can differ, since a flatter band nearby can outweigh that state.", "The rest of the states lies in shells that aren't named, such as most elements' outer s, or in no orbital, as between the atoms. Most metals' empty p shells aren't projected on, so their neighbours' counts and shares take in part of that weight.", "These states are calculated without spin–orbit coupling, which would split Se 4p.", "The remaining notes are on the crystal's structure and ground state.", "In our tests on oxides, the gap in r²SCAN with a U missed measured ones by 0.5 eV on average, and was about as often too wide as too narrow.", "r²SCAN+U can choose the wrong magnetic order, or give one to a crystal that really has none."], "values": {"filled_shells": {"Mn 3d": {"electrons_per_atom": 4.8, "centre_eV": -3.92, "lower_mark_eV": -6.2, "upper_mark_eV": -1.3}, "Se 4p": {"electrons_per_atom": 2.0, "centre_eV": -4.69, "lower_mark_eV": -6.4, "upper_mark_eV": -0.9}, "O 2p": {"electrons_per_atom": 4.8, "centre_eV": -2.75, "lower_mark_eV": -6.4, "upper_mark_eV": -0.6}}, "shares_within_0.3_eV_of_the_valence_band_top_percent": {"O 2p": 78, "Se 4p": 8, "Mn 3d": 6, "the rest": 8}, "shares_within_0.3_eV_of_the_conduction_band_bottom_percent": {"Mn 3d": 51, "O 2p": 37, "Se 4p": 3, "the rest": 9}, "shares_of_the_highest_filled_state_percent": {"O 2p": 72, "Se 4p": 9, "Mn 3d": 7, "the rest": 11}, "shares_of_the_lowest_empty_state_percent": {"Mn 3d": 52, "O 2p": 34, "Se 4p": 4, "the rest": 10}, "other_spins_edge_below_the_valence_band_top_eV": 0.24, "other_spins_edge_above_the_conduction_band_bottom_eV": 0.89, "top_and_bottom_have_opposite_spins": false}, "structure": {"cell": {"a": 5.076, "b": 6.805, "c": 8.816, "beta": 124.25}, "sites": [["Mn", "2a", 0, 0, 0], ["Se", "4e", 0.3132, 0.1735, 0.7993], ["O", "4e", 0.1948, 0.086, 0.2452], ["O", "4e", 0.2863, 0.7175, 0.5857], ["O", "4e", 0.2923, 0.1605, 0.9882]], "relaxed_in": "r²SCAN+U (U = 1.7 eV on Mn)", "starting_structure": "a calculated one from the Materials Project"}, "ground_state": {"method": "r²SCAN+U", "program": "our DFT code", "energy_above_hull_meV_per_atom": 0, "magnetic_order": "ferromagnetic"}, "run_times": {"this_property": ["Our DFT code, r²SCAN+U single point with density of states (18 atoms, 80 k-points, 704-point k-mesh for the density of states, spin-polarised): 54 s on 16 vCPUs (AMD EPYC)."]}}